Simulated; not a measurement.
{"formula": "K3PuO4(OH)2·2H2O", "space_group": "P2_1/c", "property": "electric field gradients and quadrupole couplings", "method": {"name": "r²SCAN+U (U = 1 eV on Pu)", "program": "dft", "known_error": "In our tests on 74 crystals, none a known magnet or with a U, 83 quadrupole couplings lay typically 10% from the measured ones, but small ones can be far off, and in four salts with nearly degenerate d orbitals Fe's Mössbauer splittings were mostly 1.6 to 3 times too large."}, "notes": ["The gradients are for atoms at rest. Vzz is the tensor's principal value of largest size. A coupling is the size of eQVzz/h, for the isotope's tabulated quadrupole moment Q (Stone, IAEA, INDC(NDS)-0833, 2021). A site's number counts its element's sites in the structure's order.", "Spin–orbit coupling is left out, which can move the gradients at and beside Pu. In our tests it moved some heavy elements' by next to nothing, and Bi's in Bi₂Se₃ by over half.", "The gradients are those of the magnetic state, whose order, uneven filling of the orbitals or slight distortion can give a site a gradient or an asymmetry that the structure's symmetry forbids. Where it makes a site's atoms differ, the largest is given. An NQR line leaves out the hyperfine field of that order, which would split it.", "Our tests had no ²H. Where water or a CH₃, NH₃ or NH₄ group turns, a measured coupling is an average, and can be far smaller.", "The remaining notes are on the crystal's structure and ground state.", "With spin–orbit coupling a gap in r²SCAN+U is usually too narrow, so it needn't be nearer the real one than the gap without.", "r²SCAN+U can choose the wrong magnetic order, or give one to a crystal that really has none."], "caution": "Some of these results are doubtful; see the notes after them.", "structure": {"cell": {"a": 7.77, "b": 8.33, "c": 7.693, "beta": 119.34}, "sites": [["K", "2a", 0, 0, 0], ["K", "4e", 0.4123, 0.1955, 0.4589], ["Pu", "2c", 0, 0, 0.5], ["O", "4e", 0.1329, 0.1944, 0.5782], ["O", "4e", 0.1707, 0.5649, 0.9038], ["O", "4e", 0.2242, 0.6043, 0.32], ["O", "4e", 0.4455, 0.5026, 0.6881], ["H", "4e", 0.1903, 0.7149, 0.3315], ["H", "4e", 0.3626, 0.5404, 0.5474], ["H", "4e", 0.4307, 0.5376, 0.3019]], "relaxed_in": "r²SCAN+U (U = 1 eV on Pu)", "starting_structure": "a calculated one from the Materials Project"}, "values": {"sites": {"K1": {"Vzz_1e21_V_per_m2": 1.91, "asymmetry": 0.53, "Vzz_axis": "at 24° to the line to its nearest atom, an H", "isotope": "39K", "quadrupole_coupling_size_MHz": 2.79, "highest_NQR_line_MHz": 1.46}, "K2": {"Vzz_1e21_V_per_m2": 1.0, "asymmetry": 0.72, "Vzz_axis": "at 74° to its shortest bond (to O)", "isotope": "39K", "quadrupole_coupling_size_MHz": 1.46, "highest_NQR_line_MHz": 0.79}, "Pu": {"Vzz_1e21_V_per_m2": null}, "O1": {"Vzz_1e21_V_per_m2": 5.91, "asymmetry": 0.71, "isotope": "17O", "quadrupole_coupling_size_MHz": 3.66, "highest_NQR_line_MHz": 1.02}, "O2": {"Vzz_1e21_V_per_m2": 6.03, "asymmetry": 0.54, "isotope": "17O", "quadrupole_coupling_size_MHz": 3.73, "highest_NQR_line_MHz": 1.07}, "O3": {"Vzz_1e21_V_per_m2": 11.0, "asymmetry": 0.39, "isotope": "17O", "quadrupole_coupling_size_MHz": 6.8, "highest_NQR_line_MHz": 1.98}, "O4": {"Vzz_1e21_V_per_m2": -11.9, "asymmetry": 0.92, "isotope": "17O", "quadrupole_coupling_size_MHz": 7.39, "highest_NQR_line_MHz": 1.98}, "H1": {"Vzz_1e21_V_per_m2": 3.85, "asymmetry": 0.03, "isotope": "2H", "quadrupole_coupling_size_MHz": 0.266, "highest_NQR_line_MHz": 0.202}, "H2": {"Vzz_1e21_V_per_m2": 2.57, "asymmetry": 0.16, "isotope": "2H", "quadrupole_coupling_size_MHz": 0.178, "highest_NQR_line_MHz": 0.14}, "H3": {"Vzz_1e21_V_per_m2": 3.18, "asymmetry": 0.1, "isotope": "2H", "quadrupole_coupling_size_MHz": 0.22, "highest_NQR_line_MHz": 0.171}}}, "ground_state": {"method": "r²SCAN+U", "program": "dft", "energy_above_hull_meV_per_atom": 0, "magnetic_order": "ferromagnetic", "kind_of_order_is_decided_in_this_method": false}, "notes_on_the_results": {"notes": ["In 10²¹ V/m², Vzz comes out as −72.5 (asymmetry 0.57) at Pu. That isn't given as a value, since the f shell may be partly filled, and this calculation can't be relied on for which of its orbitals are filled.", "Where the asymmetry is near 1, Vzz's sign and axis say little.", "The remaining notes are on the crystal's structure and ground state.", "The ground state's moments on plutonium are the spins alone, without the orbital moments that spin–orbit coupling brings. The real moments on plutonium, and their order, may be quite different, or they may vanish.", "The magnetic order is undecided, since the lowest states are too close to rank with confidence.", "The gap depends on the order: in r²SCAN+U and on the same k-points, another state, with opposed spins and no net moment, has a gap that is 0.08 eV wider.", "The electrons with a U may settle in several states, and this is the lowest that a search found in this cell."]}, "run_times": {"this_property": ["r²SCAN+U single point with electric field gradients (36 atoms, 90 k-points, spin-polarised): 69 s on 16 vCPUs (AMD EPYC)."]}}